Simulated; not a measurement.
{"formula": "HgCd2O3", "space_group": "Imm2", "property": "phonon spectrum", "method": {"name": "harmonic phonons by finite displacements in r²SCAN", "program": "Our DFT code for the forces and phonopy 4.13 for the interpolation, with our own scripts for the force constants and sums", "known_error": "In our tests of r²SCAN, 11 of 136 crystals with a measured structure had an imaginary mode, and in 7 crystals whose lowest mode was at 20i to 73i cm⁻¹, VASP's lay within 9 cm⁻¹ of it."}, "notes": ["The force constants are from frozen waves at 5 distinct wavevectors, on a superlattice that is at least 7 Å across. The softest waves were calculated again with more k-points. One further wave was calculated apart, and the interpolation doesn't use it.", "The electrons are smeared by 0.15 eV, which weakens any anomaly that comes from the Fermi surface.", "The k-points can move a metal's low modes far: in our tests a denser mesh raised one by half in one metal, and made a large imaginary one real in another.", "A negative frequency is an imaginary one.", "Wavevectors q are in the reciprocal axes of the conventional cell. After ≡ comes the shortest equivalent one.", "The values leave out spin–orbit coupling.", "The remaining notes are on the crystal's structure and ground state.", "The ground state's two gaps alone don't show whether spin–orbit coupling has inverted the bands."], "caution": "Some of these results are doubtful; see the notes after them.", "values": {"has_imaginary_modes": null, "highest_frequency_cm-1": 466, "optical_frequencies_at_gamma_cm-1": [27, 58, 71, 80, 150, 153, 258, 295, 299, 372, 394, 415, 417, 425, 457], "frequencies_at_zone_boundary_cm-1": {"q = (0, 0, 1) ≡ (0, 1, 0)": [15, 25, 43, 46, 57, 64, 105, 121, 162, 263, 339, 354, 361, 397, 401, 427, 451, 458], "q = (0, 1/2, 1/2)": [15, 28, 41, 45, 49, 55, 112, 135, 157, 274, 326, 341, 378, 380, 386, 434, 451, 463], "q = (1/2, 0, 1/2)": [27, 29, 44, 66, 76, 79, 137, 160, 164, 328, 331, 363, 395, 408, 417, 417, 458, 461], "q = (1/2, 1/2, 0)": [35, 36, 51, 61, 78, 78, 131, 155, 166, 338, 345, 378, 399, 405, 406, 421, 458, 462]}, "dispersion_cm-1": {"(ζ, 0, 0)": {"ζ = 0": [0, 0, 0, 27, 58, 71, 80, 150, 153, 258, 295, 299, 372, 394, 415, 417, 425, 457], "ζ = 1/4*": [-25, 25, 55, 61, 70, 91, 95, 151, 157, 307, 311, 340, 394, 402, 407, 422, 431, 453], "ζ = 1/2*": [35, 37, 50, 60, 77, 83, 130, 160, 160, 333, 345, 377, 396, 404, 412, 423, 457, 463], "ζ = 3/4*": [13, 39, 46, 57, 64, 96, 128, 131, 155, 316, 355, 355, 386, 404, 416, 424, 446, 449], "ζ = 1": [15, 25, 43, 46, 57, 64, 105, 121, 162, 263, 339, 354, 361, 397, 401, 427, 451, 458]}, "(0, ζ, 0)": {"ζ = 0": [0, 0, 0, 27, 58, 71, 80, 150, 153, 258, 295, 299, 372, 394, 415, 417, 425, 457], "ζ = 1/4*": [6, 9, 27, 32, 58, 69, 78, 146, 156, 259, 304, 312, 369, 396, 402, 414, 436, 460], "ζ = 1/2*": [11, 23, 26, 52, 58, 71, 73, 140, 160, 260, 317, 346, 365, 391, 399, 406, 445, 465], "ζ = 3/4*": [14, 25, 36, 50, 57, 67, 91, 130, 162, 262, 331, 357, 362, 400, 400, 409, 449, 464], "ζ = 1": [15, 25, 43, 46, 57, 64, 105, 121, 162, 263, 339, 354, 361, 397, 401, 427, 451, 458]}, "(0, 0, ζ)": {"ζ = 0": [0, 0, 0, 27, 58, 71, 80, 150, 153, 258, 295, 299, 372, 394, 415, 417, 425, 457], "ζ = 1/4*": [12, 25, 36, 54, 55, 64, 68, 151, 155, 267, 309, 349, 371, 377, 390, 397, 451, 465], "ζ = 1/2*": [15, 32, 36, 46, 48, 59, 109, 142, 152, 274, 327, 341, 377, 380, 387, 426, 454, 464], "ζ = 3/4*": [15, 33, 35, 43, 55, 62, 121, 125, 151, 268, 336, 342, 367, 393, 396, 434, 455, 460], "ζ = 1": [15, 25, 43, 46, 57, 64, 105, 121, 162, 263, 339, 354, 361, 397, 401, 427, 451, 458]}}, "density_of_states": {"bin_width_cm-1": 25, "percent_of_modes": [3, 12, 11, 6, 2, 6, 8, 0, 0, 0, 1, 1, 3, 7, 5, 10, 9, 5, 8], "percent_imaginary": 1.4}, "mean_frequency_cm-1": null, "zero_point_energy_meV_per_atom": null, "vibrational_entropy_J_per_K_mol_atoms": null, "isochoric_heat_capacity_J_per_K_mol_atoms": null}, "structure": {"cell": {"a": 3.616, "b": 10.871, "c": 5.12}, "sites": [["Hg", "2a", 0, 0, 0], ["Cd", "4d", 0, 0.3329, 0.0072], ["O", "2b", 0, 0.5, 0.7689], ["O", "4d", 0, 0.1714, 0.7496]], "relaxed_in": "r²SCAN", "starting_structure": "a calculated one from the Alexandria database"}, "ground_state": {"method": "r²SCAN", "program": "our DFT code", "energy_above_hull_meV_per_atom": 136, "magnetic_order": "none"}, "notes_on_the_results": {"notes": ["It isn't settled whether any mode is imaginary. Although no mode is imaginary at the wavevectors that were calculated, the interpolation makes 1.4% of the modes between them imaginary, down to 30i cm⁻¹. Calculated directly at q = (1/5, 1/5, 0), where it gave 29i, the lowest mode is 19 cm⁻¹. At its other dips, calculated directly, the lowest mode is 28 cm⁻¹ at q = (1/4, 1/4, 1/2).", "The zone's boundary is listed only where a wave doubles the cell. The softest mode there has 91% of its kinetic energy on Hg, and moves the atoms mostly along a. Hg moves furthest.", "The sums over the modes don't count as values, since they need every mode to be real, which is in doubt. With every imaginary mode, which is 1.4% of all, taken as a real one of the same size, the sums over the zone give a mean frequency of 235 cm⁻¹, a zero-point energy of 43.6 meV per atom, and at 298 K an entropy of 33.7 and a heat capacity of 21.6 J/(K·mol of atoms). The lowest gap in the spectrum runs from 166 to 258 cm⁻¹.", "It's calculated as a metal, without LO–TO splitting, so if the real crystal has a gap, the top of each band of modes may be too low.", "The dispersion's lines are in the reciprocal axes of the conventional cell, and run from Γ up to the wave that doubles the primitive cell. A point with * is interpolated, which is least sure for the lowest branches, and can make a real mode imaginary. On a superlattice under 10 Å across, a low mode with * can be off by half or more, as one was in our test of HfVGe. Here the interpolation may well make the lowest modes too soft.", "The remaining notes are on the crystal's structure and ground state.", "Another structure of this formula, one from Alexandria in space group R-3m, lies 130 meV per atom below the crystal.", "The ground state's bands, in r²SCAN, touch or overlap only slightly, and that functional can close a real gap."]}, "run_times": {"this_property": ["Our DFT code, r²SCAN single point, 96 runs: from 14 s (6 atoms, 840 k-points) to 1.9 min (30 atoms, 200 k-points) on 16 vCPUs, summing to 70 min.", "Our DFT code, r²SCAN single point, 2 runs (6 atoms): 61 s (1,944 k-points) and 73 s (960 k-points) on 4 vCPUs (AMD EPYC).", "phonopy, phonon spectrum and thermal properties from given force constants (6 atoms): 2 s on 4 vCPUs (AMD EPYC).", "phonopy, phonon density of states from given force constants (6 atoms): 1 s on 4 vCPUs (Intel Xeon).", "phonopy, phonon dispersion from given force constants (6 atoms): 1 s on 4 vCPUs (Intel Xeon).", "Together these used 19 vCPU-hours."]}}